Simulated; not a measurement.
{"formula": "HfRu4Zn2Ge", "space_group": "P4/mmm", "property": "optical response and colour of a metal", "method": {"name": "r²SCAN", "program": "dft", "known_error": "In our tests on 21 metals, its reflectance near 633 nm missed the measured one by 4 percentage points in the median, but by 19 to 28 in copper, TiN and AuAl₂, and in an earlier test by 38 in VN."}, "notes": ["The spectrum is that of independent particles, without local fields or spin–orbit coupling. The free electrons' damping isn't calculated, but taken as 0.1 eV. The transitions between bands are smeared by 0.1 eV, and their lifetimes, which would smooth peaks and dips, are left out.", "A reflectance is a flat surface's at normal incidence, and the colour is that of its mirror reflection in daylight. They and ε are means over polarisations. The film is free-standing and has that mean ε, and the sunlight is AM1.5G. The sphere is far smaller than the wavelength, and a value for a range is a mean over photon energy. The dip is the lowest clear local minimum from 390 to 750 nm, and its place is only rough.", "These are the figures of the magnetic order that is given, and can change much with that order. The plasma energy and colour can be far off if the moments are false.", "The lowest plasmon is taken as the first energy at which ε₁ rises through zero with an ε₂ under 2, or under 5 if that zero is sharp. The strongest peak of energy loss can lie far higher. Over 8 eV ε₁ often grazes zero, so the plasmon can be many eV wide, and another zero could have counted. Its energy hasn't been tested against measurement."], "caution": "The crystal's structure or ground state is in some doubt; see the notes after the results.", "values": {"unscreened_plasma_energy_of_free_electrons_eV": 4.78, "least_unscreened_plasma_energy_over_polarisations_eV": 4.38, "polarisation_of_plasmon_and_onset": "across c", "lowest_plasmon_eV": 19.02, "interband_onset_eV": null, "reflectance_percent": {"450 nm": 45, "550 nm": 40, "633 nm": 46, "650 nm": 47}, "permittivity_at_633_nm": {"ε1": 1.1, "ε2": 13}, "dip_in_reflectance": {"wavelength_nm": 570, "reflectance_percent": 40}, "interband_ε2": {"0.5 eV": 91, "0.75 eV": 42, "1 eV": 30, "1.25 eV": 21, "1.5 eV": 14, "2 eV": 12, "3 eV": 16, "5 eV": 11}, "colour_CIELAB": {"L*": 71, "a*": 3, "b*": -4, "C*": 5}, "sunlight_absorbed_by_an_opaque_piece_percent": 43, "daylight_through_a_10_nm_film_percent": 33, "width_of_hyperbolic_range_eV": 0.0, "absorption_of_a_small_sphere_in_water_um2_per_um3": {"400 to 700 nm": 14, "700 to 1350 nm": 7.3}, "mean_interband_ε2_from_800_to_2500_nm": 34}, "structure": {"cell": {"a": 4.309, "c": 6.139}, "sites": [["Hf", "1a", 0, 0, 0], ["Ru", "4i", 0, 0.5, 0.2689], ["Zn", "1b", 0, 0, 0.5], ["Zn", "1c", 0.5, 0.5, 0], ["Ge", "1d", 0.5, 0.5, 0.5]], "relaxed_in": "r²SCAN", "starting_structure": "a calculated one from the Open Quantum Materials Database"}, "ground_state": {"method": "r²SCAN", "program": "dft", "energy_above_hull_meV_per_atom": 89, "magnetic_order": "ferromagnetic", "kind_of_order_is_decided_in_this_method": false}, "notes_on_the_results": {"notes": ["The free electrons' plasma energy is 4.78 eV (5.0 across c and 4.4 along c). The plasmon is given for light polarised across c, where the crystal conducts best. That polarisation's ε₁ first rises through zero at 1.68 eV, but with an ε₂ of 11 that is too damped to count as a plasmon. The lowest zero that is sharp, or has little loss, is the plasmon at 19.02 eV.", "Up to 8 eV, the mean ε₂ of the transitions between bands has a local peak of 17 at 3.2 eV. For light polarised across c, the ε₂ of the transitions between bands is already over 1 at 0.3 eV, the lowest energy that is looked at, so no onset is given. A clear window, in which it stays under 1 just above the plasmon, is looked for only where the plasmon lies under 5 eV.", "At 633 nm, by axis, ε is 3.1 + 13i across c and −3.0 + 13i along c. Depending on the polarisation, it reflects 43% across c and 52% along c, a contrast of 9 points.", "Between 0.5 and 5 eV, a small sphere of it in water absorbs with its most prominent peak at 2.04 eV, where its cross-section for each volume is 15 μm² per μm³ and ε is −1.2 + 11i for the polarisation that absorbs most. By 5 eV that cross-section has risen further, to 42. The sphere's plasmon needs ε₁ near −3.5 and a small ε₂.", "From 5.81 eV to 6.61 eV, ε₁ is negative for one polarisation and positive for another, and that is the widest of several such stretches. But to count as hyperbolic it has to be larger in size than ε₂ in both, and no such range is 0.05 eV wide. Within that stretch it comes nearest at 6.44 eV, where ε is 0.58 + 9.1i across c and −5.2 + 10i along c.", "The remaining notes are on the crystal's structure and ground state.", "The magnetic order is undecided, since the lowest states are too close to rank with confidence. DFT often gives a metal weak moments that the real one lacks, so this one's may not be real."]}, "run_times": {"this_property": ["r²SCAN single point with independent-particle optics (8 atoms, 768 k-points, 384-point k-mesh for the optics, 127 bands, k·p interpolation between the k-points, spin-polarised): 2.8 min on 4 vCPUs (Intel Xeon)."]}}